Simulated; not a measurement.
{"formula": "C12H8CdCl2N2", "space_group": "C2/c", "property": "band gap under pressure", "method": {"name": "r²SCAN+rVV10, from cells of slightly less and more volume with the shape and atoms relaxed, at 0 K", "program": "dft", "known_error": "In our tests of r²SCAN on nine mostly stiff crystals without moments, the gap's dE/d ln V was on average 1.0 eV from the measured one and its dE/dP 7 meV per GPa, though a soft crystal's error per GPa can be many times that."}, "notes": ["Its molecules, chains or layers are only weakly bound to one another, so the modulus, and any slope per GPa, is rough.", "The remaining notes are on the crystal's structure and ground state.", "The gap in r²SCAN+rVV10 is typically 20 to 30% too narrow, by our tests."], "caution": "Some of these results are doubtful; see the notes after them.", "values": {"gap_slope_with_pressure_meV_per_GPa": -110, "gap_slope_with_log_volume_eV": 1.47, "least_direct_gap_slope_with_log_volume_eV": 1.06, "hydrostatic_bulk_modulus_GPa": 13.4}, "structure": {"cell": {"a": 16.267, "b": 10.485, "c": 7.168, "beta": 107.71}, "sites": [["N", "8f", 0.0763, 0.2447, 0.3992], ["H", "8f", 0.0705, 0.1919, 0.8765], ["H", "8f", 0.1746, 0.339, 0.5973], ["H", "8f", 0.1955, 0.0701, 0.0929], ["H", "8f", 0.2581, 0.1393, 0.7282], ["Cd", "4e", 0, 0.4276, 0.25], ["C", "8f", 0.0391, 0.1025, 0.8197], ["C", "8f", 0.0409, 0.132, 0.326], ["C", "8f", 0.081, 0.0142, 0.3953], ["C", "8f", 0.1507, 0.2456, 0.541], ["C", "8f", 0.1619, 0.0184, 0.5399], ["C", "8f", 0.1966, 0.1341, 0.6142], ["Cl", "8f", 0.1002, 0.4242, 0.0046]], "relaxed_in": "r²SCAN+rVV10", "starting_structure": "a measured one from the Crystallography Open Database"}, "ground_state": {"method": "r²SCAN+rVV10", "program": "dft", "energy_above_hull_meV_per_atom": 185, "band_gap_eV": 2.88, "magnetic_order": "none"}, "notes_on_the_results": {"notes": ["With 2% less and more volume (steps of 0.02 in ln V), and the shape and atoms relaxed, the pressure changes by +0.29 and −0.25 GPa, which is a bulk modulus of 13.4 GPa. Each 1% of volume changes a by 0.78%, b by 0.15% and c by 0.23%, and the angles too.", "The r²SCAN+rVV10 gap changes by −30 meV when squeezed and by +28 meV when stretched, so dE/d ln V is 1.47 eV and dE/dP is −109.6 meV per GPa.", "The least direct gap changes by −21 meV when squeezed and by +21 meV when stretched, so its dE/d ln V is 1.06 eV and its dE/dP is −79.2 meV per GPa.", "In this method a strain lowers the structure's energy, so it is mechanically unstable, and these results are for it with its symmetry kept."]}, "run_times": {"this_property": ["r²SCAN+rVV10 relaxation in a fixed cell, 9 runs (50 atoms, 72 k-points): from 20 s (1 step) to 59 s (7 steps) on 16 vCPUs (AMD EPYC), summing to 6.0 min.", "r²SCAN+rVV10 single point with band energies, 3 runs (50 atoms, 24 k-points, bands at 27 k-points): 15 to 17 s each on 16 vCPUs (AMD EPYC), summing to 49 s.", "Together these used 1.8 vCPU-hours."]}}